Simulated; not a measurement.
{"material": "amorphous Si₀.₆Ta₀.₄O₁.₆N₀.₄ on monolayer WS₂", "family": "amorphous insulators on monolayer channels", "design": {"channel": "WS2", "host": "Si", "guest": "Ta", "share": 0.4, "nitrogen": 0.2}, "what": "one periodic stack of amorphous Si₀.₆Ta₀.₄O₁.₆N₀.₄ and monolayer WS₂, with two interfaces", "formula": "Ta16W12H8N16O68S24Si24", "method": "A stack is periodic, with one perfect trigonal prismatic sheet of 12 formula units between the two faces of a film of the insulator. The film was melted and quenched alone by the learned potential PET-MAD, with every mass set to 25 u, and four hydrogens on each face, which extra anions balance (two H₂O in an oxide). Restraints kept it within 21 Å, the anions apart, and each hydrogen on an anion near its face. That potential, with D3's dispersion, laid the sheet on the film and set the stack's height. Then r²SCAN+rVV10 relaxed its atoms for up to about eight steps at Γ, and r²SCAN at one other k-point lined up the sheet and the film's middle by the potentials at their atoms. The insulator's edges are medians over 6 cells of the glass alone, which PET-MAD quenched and r²SCAN relaxed. They are from PBE0 with 1/ε∞ of exact exchange, in one snapshot of PET-MAD's zero-point and 300 K vibrations. The sheet is cut from the 2H crystal, as r²SCAN+rVV10 relaxes that. Its edges are the free sheet's in HSE06, each moved as spin–orbit coupling moves r²SCAN's. The code is our DFT code, but for the crystal, the spin–orbit shifts and the glass's ε∞, which are VASP's.", "check_against_measurements": {"summary": "This method failed its check, against 20 barriers for holes by photoemission on MoS₂ and WS₂ of one or more layers. A change of insulator was 1.31 eV off (root mean square), where 0.5 was allowed and predicting no change gives 1.28. The values were 1.0 eV off, and the worst, one each of TiO₂ and ZnO, 2.5 eV. Three changes of channel on silica were 0.95 eV off, against 0.57. Six conduction edges by internal photoemission were from 0.4 eV too low to 1.4 eV too high. These figures are from before hydrogen was tethered to the anions in the melt. The channel's gap, which the barrier for electrons subtracts, is unchecked, as are the density, the permittivity and the bonds.", "properties": {}}, "caveats": ["The barriers rest on the dipoles of the film's faces, which the potential and the assumed amount of hydrogen set, and the standard errors leave that out. The potential feels no long-range field, and nothing keeps a film unpolarised. So a stack's barriers are for the film's middle, between faces whose own can differ by 2 eV. An insulator that is grown on a sheet may meet it quite differently, and its screening of the sheet's gap isn't included.", "A stack has a gap if r²SCAN gives it over 0.3 eV at its one k-point. The others are averaged in, and the mean is unsound if they are the majority.", "By our own rule, a cell is partly crystallised if its cations' strongest Bragg peak is over half a perfect crystal's. Glassy ones have 0.15 to 0.4 of it, and some lie between.", "The hybrid's gaps of these glasses can miss those of real films by about 2 eV either way. Silica's is 9.9 eV against a measured 8.9 (Afanas'ev and Stesmans, 2000).", "The quick quench leaves defects in some films, such as molecules of water, or silicon with under four anions."], "against_photoemission": "This very pair wasn't compared. In the check's SiO₂ on monolayer WS₂, the barrier for holes is 0.97 eV above one group's measured value. In the check's SiO₂ on multilayer WS₂, the insulator's conduction edge over the channel's valence edge is 0.59 eV above one group's measured value, and the barrier for holes is 0.85 eV above one group's measured value. Nitrogen moves the valence edge, and this design may miss by another amount.", "this_stack": {"electron_barrier_ev": 0.729, "hole_barrier_ev": 2.65, "r2scan_gap_at_one_k_point_ev": 2.013}, "mean_of_all_stacks": {"electron_barrier_ev": 1.044, "hole_barrier_ev": 2.334, "percent_with_a_gap": 81.25}, "partly_crystallised": false, "strongest_bragg_peak_of_the_cations": 0.218, "closest_pair_across_without_hydrogen": {"atoms": "S–O", "angstrom": 2.84}, "hydrogens_on_no_anion": 0, "oxygens_with_two_or_more_hydrogens": 2, "silicons_with_under_four_anions": 0, "quench_ps": 14.1, "structure_from_learned_potential": {"lattice_angstrom": [[10.97, 0.0, 0.0], [-5.485, 9.5, 0.0], [0.0, 0.0, 26.998]], "sites_fractional": [["W", 0.1507, 0.6369, 0.0634], ["S", 0.8171, 0.3028, 0.0058], ["S", 0.8184, 0.3036, 0.1203], ["W", 0.3169, 0.9701, 0.0642], ["S", 0.9841, 0.6373, 0.0056], ["S", 0.9837, 0.6355, 0.1213], ["W", 0.1498, 0.1361, 0.0642], ["S", 0.8171, 0.8042, 0.0066], ["S", 0.8168, 0.8023, 0.1223], ["W", 0.3177, 0.4702, 0.0631], ["S", 0.9803, 0.1323, 0.0076], ["S", 0.984, 0.138, 0.1222], ["W", 0.4836, 0.8034, 0.064], ["S", 0.1506, 0.4701, 0.0056], ["S", 0.1514, 0.4702, 0.1205], ["W", 0.4839, 0.3036, 0.0639], ["S", 0.1502, 0.9706, 0.0064], ["S", 0.1502, 0.9703, 0.1221], ["W", 0.6503, 0.6367, 0.0639], ["S", 0.3162, 0.3022, 0.0061], ["S", 0.3169, 0.3045, 0.1215], ["W", 0.8155, 0.9687, 0.0652], ["S", 0.4841, 0.6372, 0.0056], ["S", 0.4828, 0.6362, 0.1215], ["W", 0.6496, 0.1361, 0.0637], ["S", 0.3174, 0.804, 0.006], ["S", 0.3163, 0.8027, 0.1218], ["W", 0.8171, 0.4704, 0.0633], ["S", 0.4831, 0.1367, 0.0061], ["S", 0.4841, 0.1376, 0.1218], ["W", 0.9837, 0.8031, 0.0641], ["S", 0.65, 0.4702, 0.0057], ["S", 0.6511, 0.4702, 0.1214], ["W", 0.9843, 0.3028, 0.0633], ["S", 0.6509, 0.9698, 0.0064], ["S", 0.6491, 0.9705, 0.1222], ["N", 0.3531, 0.965, 0.2606], ["O", 0.6993, 0.1769, 0.6428], ["O", 0.5129, 0.5078, 0.4771], ["O", 0.8008, 0.2567, 0.422], ["Ta", 0.9756, 0.8117, 0.5331], ["Si", 0.6607, 0.6145, 0.3409], ["N", 0.1376, 0.8491, 0.7479], ["O", 0.5322, 0.1031, 0.3883], ["Si", 0.5024, 0.7537, 0.7022], ["O", 0.7149, 0.6076, 0.5304], ["Si", 0.0823, 0.2841, 0.5089], ["O", 0.8561, 0.0588, 0.6278], ["Si", 0.03, 0.7385, 0.6481], ["Ta", 0.5139, 0.479, 0.6436], ["Ta", 0.0523, 0.7093, 0.4332], ["O", 0.5011, 0.8, 0.41], ["Ta", 0.966, 0.1502, 0.7497], ["N", 0.8786, 0.5407, 0.7391], ["Si", 0.7003, 0.4486, 0.7388], ["O", 0.3515, 0.8822, 0.3429], ["O", 0.6868, 0.7902, 0.4676], ["O", 0.5638, 0.72, 0.7509], ["Ta", 0.9568, 0.6267, 0.3298], ["O", 0.9966, 0.2048, 0.8151], ["O", 0.8226, 0.1119, 0.5348], ["Ta", 0.017, 0.3391, 0.2998], ["N", 0.4219, 0.3895, 0.5733], ["O", 0.1604, 0.6079, 0.7796], ["O", 0.2602, 0.6426, 0.5742], ["O", 0.2469, 0.3259, 0.4934], ["Si", 0.7338, 0.0576, 0.6627], ["O", 0.9085, 0.7496, 0.6792], ["N", 0.3052, 0.416, 0.8527], ["Si", 0.775, 0.3001, 0.2695], ["N", 0.4675, 0.6448, 0.6504], ["O", 0.3933, 0.2325, 0.3316], ["O", 0.5242, 0.6902, 0.5472], ["Ta", 0.5762, 0.395, 0.5418], ["O", 0.3686, 0.8782, 0.62], ["O", 0.3411, 0.1117, 0.6002], ["O", 0.3819, 0.696, 0.833], ["Si", 0.6513, 0.1041, 0.4213], ["O", 0.7007, 0.7581, 0.3719], ["O", 0.9366, 0.5462, 0.401], ["Ta", 0.4485, 0.7638, 0.597], ["O", 0.377, 0.7835, 0.7226], ["O", 0.8705, 0.2175, 0.2575], ["O", 0.6488, 0.4586, 0.7941], ["O", 0.2389, 0.7415, 0.4353], ["N", 0.9068, 0.4254, 0.3104], ["O", 0.6284, 0.2795, 0.7286], ["O", 0.4488, 0.0388, 0.7787], ["O", 0.121, 0.7025, 0.2857], ["O", 0.0672, 0.4162, 0.5271], ["Si", 0.727, 0.5807, 0.8365], ["Si", 0.3371, 0.6849, 0.4125], ["Ta", 0.1083, 0.3396, 0.868], ["N", 0.6059, 0.6223, 0.852], ["O", 0.9512, 0.7938, 0.4644], ["O", 0.2811, 0.5979, 0.3614], ["Ta", 0.4613, 0.5866, 0.8094], ["Ta", 0.2985, 0.8522, 0.7714], ["Si", 0.6657, 0.8429, 0.4128], ["O", 0.1462, 0.9711, 0.5329], ["Si", 0.4677, 0.1565, 0.7377], ["O", 0.3401, 0.3647, 0.4012], ["O", 0.8956, 0.4032, 0.5963], ["N", 0.4822, 0.5385, 0.3192], ["Si", 0.348, 0.5744, 0.3097], ["Si", 0.3547, 0.4402, 0.4532], ["N", 0.0793, 0.1767, 0.5562], ["O", 0.8769, 0.2889, 0.8858], ["N", 0.7503, 0.0199, 0.4067], ["O", 0.7865, 0.0851, 0.7192], ["O", 0.8768, 0.9002, 0.5582], ["O", 0.9748, 0.6961, 0.5901], ["O", 0.8656, 0.7159, 0.8112], ["O", 0.7872, 0.3954, 0.221], ["O", 0.6089, 0.47, 0.3756], ["O", 0.0667, 0.7977, 0.3734], ["O", 0.7873, 0.5112, 0.8773], ["Ta", 0.9464, 0.7926, 0.7486], ["O", 0.3192, 0.5648, 0.4526], ["Si", 0.7286, 0.3037, 0.605], ["O", 0.0388, 0.652, 0.5115], ["N", 0.6181, 0.1924, 0.2902], ["O", 0.0999, 0.2523, 0.9224], ["O", 0.4281, 0.2262, 0.5075], ["Si", 0.2166, 0.65, 0.8385], ["Ta", 0.4503, 0.0906, 0.322], ["O", 0.6403, 0.5178, 0.6991], ["Si", 0.4464, 0.3869, 0.3549], ["Si", 0.9083, 0.06, 0.5714], ["N", 0.0777, 0.6134, 0.6563], ["N", 0.6442, 0.3974, 0.6081], ["Ta", 0.0341, 0.5255, 0.7219], ["Si", 0.6597, 0.0792, 0.5313], ["O", 0.5781, 0.944, 0.5656], ["Ta", 0.0624, 0.5581, 0.5689], ["N", 0.366, 0.3311, 0.6698], ["O", 0.933, 0.9587, 0.7531], ["O", 0.0055, 0.2164, 0.4566], ["O", 0.2153, 0.4248, 0.2905], ["Si", 0.8984, 0.1846, 0.4109], ["Ta", 0.2776, 0.1883, 0.5515], ["Si", 0.6123, 0.6621, 0.5058], ["O", 0.9905, 0.2391, 0.36], ["O", 0.3565, 0.4514, 0.7561], ["O", 0.2338, 0.8051, 0.8397], ["Si", 0.311, 0.3065, 0.7283], ["O", 0.597, 0.8988, 0.6655], ["O", 0.0688, 0.4762, 0.2273], ["O", 0.1232, 0.5275, 0.8761], ["O", 0.1413, 0.2069, 0.7239], ["O", 0.3708, 0.218, 0.7576], ["N", 0.8048, 0.6403, 0.3099], ["O", 0.6623, 0.2251, 0.5504], ["O", 0.4066, 0.0639, 0.6878], ["Si", 0.3222, 0.9875, 0.6382], ["O", 0.1539, 0.9015, 0.6451], ["Si", 0.2948, 0.8083, 0.2894], ["O", 0.3632, 0.7051, 0.2755], ["O", 0.9935, 0.3408, 0.7242], ["O", 0.5922, 0.0539, 0.4773], ["H", 0.9824, 0.459, 0.211], ["H", 0.7019, 0.3811, 0.2057], ["H", 0.3755, 0.9907, 0.2246], ["H", 0.1076, 0.572, 0.2403], ["H", 0.8479, 0.3559, 0.8757], ["H", 0.8562, 0.5765, 0.9002], ["H", 0.36, 0.3964, 0.879], ["H", 0.8573, 0.2761, 0.9211]]}, "structure_after_r2scan": {"lattice_angstrom": [[10.97, 0.0, 0.0], [-5.485, 9.5, 0.0], [0.0, 0.0, 26.998]], "sites_fractional": [["W", 0.1165, 0.5746, 0.0621], ["S", 0.7825, 0.2399, 0.0033], ["S", 0.7829, 0.2396, 0.1193], ["W", 0.2826, 0.9071, 0.0618], ["S", 0.9498, 0.5742, 0.0037], ["S", 0.9492, 0.5743, 0.1197], ["W", 0.1157, 0.0738, 0.0615], ["S", 0.7826, 0.7404, 0.0035], ["S", 0.7825, 0.7403, 0.1199], ["W", 0.283, 0.4074, 0.0615], ["S", 0.9482, 0.0723, 0.0036], ["S", 0.9494, 0.074, 0.1198], ["W", 0.4492, 0.7403, 0.0618], ["S", 0.1167, 0.4097, 0.0041], ["S", 0.1161, 0.4063, 0.1195], ["W", 0.4489, 0.2402, 0.0616], ["S", 0.1161, 0.9072, 0.0035], ["S", 0.1159, 0.9075, 0.1198], ["W", 0.6159, 0.574, 0.0616], ["S", 0.2825, 0.2406, 0.0033], ["S", 0.2823, 0.2404, 0.1197], ["W", 0.7825, 0.9069, 0.0619], ["S", 0.4494, 0.5741, 0.0034], ["S", 0.4492, 0.5736, 0.1198], ["W", 0.6157, 0.0732, 0.0615], ["S", 0.2826, 0.7405, 0.0037], ["S", 0.2831, 0.741, 0.1203], ["W", 0.7828, 0.4069, 0.0616], ["S", 0.4489, 0.0735, 0.0035], ["S", 0.4496, 0.0739, 0.1198], ["W", 0.9493, 0.7409, 0.0617], ["S", 0.6159, 0.4071, 0.0036], ["S", 0.6158, 0.4068, 0.1196], ["W", 0.9498, 0.2401, 0.0613], ["S", 0.6157, 0.9065, 0.0036], ["S", 0.6158, 0.9072, 0.1199], ["N", 0.366, 0.9857, 0.2621], ["O", 0.7067, 0.1907, 0.6409], ["O", 0.5253, 0.5309, 0.479], ["O", 0.8146, 0.2768, 0.4245], ["Ta", 0.9873, 0.8309, 0.5335], ["Si", 0.6764, 0.635, 0.3427], ["N", 0.1405, 0.8675, 0.7479], ["O", 0.5473, 0.1239, 0.3893], ["Si", 0.5035, 0.7692, 0.7033], ["O", 0.7294, 0.63, 0.5317], ["Si", 0.0944, 0.3045, 0.5106], ["O", 0.8617, 0.0691, 0.6289], ["Si", 0.038, 0.7535, 0.6477], ["Ta", 0.524, 0.491, 0.6484], ["Ta", 0.0688, 0.733, 0.4332], ["O", 0.516, 0.8171, 0.4102], ["Ta", 0.9782, 0.1762, 0.7486], ["N", 0.8923, 0.5282, 0.7336], ["Si", 0.7156, 0.4455, 0.7399], ["O", 0.3665, 0.9025, 0.3443], ["O", 0.7022, 0.8126, 0.4688], ["O", 0.5631, 0.7406, 0.7534], ["Ta", 0.9719, 0.6461, 0.3304], ["O", 0.9795, 0.2266, 0.813], ["O", 0.8316, 0.1307, 0.5365], ["Ta", 0.0337, 0.3601, 0.3008], ["N", 0.4348, 0.4136, 0.5762], ["O", 0.1696, 0.6245, 0.7825], ["O", 0.2729, 0.6583, 0.5738], ["O", 0.26, 0.3478, 0.4958], ["Si", 0.7406, 0.0739, 0.663], ["O", 0.9121, 0.7562, 0.6793], ["N", 0.2838, 0.4275, 0.8481], ["Si", 0.7904, 0.3173, 0.271], ["N", 0.4782, 0.6617, 0.6521], ["O", 0.4076, 0.2543, 0.3334], ["O", 0.5398, 0.7129, 0.5488], ["Ta", 0.5862, 0.4173, 0.5446], ["O", 0.3736, 0.8934, 0.6199], ["O", 0.3539, 0.1306, 0.6013], ["O", 0.388, 0.7144, 0.8383], ["Si", 0.6653, 0.1239, 0.4227], ["O", 0.7198, 0.7791, 0.3736], ["O", 0.9552, 0.5686, 0.401], ["Ta", 0.4578, 0.7808, 0.5978], ["O", 0.3686, 0.7875, 0.721], ["O", 0.8849, 0.233, 0.261], ["O", 0.6823, 0.4475, 0.7984], ["O", 0.256, 0.7668, 0.4361], ["N", 0.921, 0.444, 0.3114], ["O", 0.6388, 0.2775, 0.727], ["O", 0.4557, 0.044, 0.7796], ["O", 0.1368, 0.7216, 0.2866], ["O", 0.0777, 0.4364, 0.5274], ["Si", 0.7312, 0.5823, 0.8345], ["Si", 0.351, 0.7062, 0.4134], ["Ta", 0.0895, 0.3544, 0.8681], ["N", 0.5983, 0.6102, 0.8457], ["O", 0.9664, 0.8157, 0.4648], ["O", 0.293, 0.6185, 0.3624], ["Ta", 0.4541, 0.5975, 0.8088], ["Ta", 0.297, 0.8621, 0.7717], ["Si", 0.6815, 0.8637, 0.4137], ["O", 0.1576, 0.9933, 0.5351], ["Si", 0.4777, 0.1634, 0.739], ["O", 0.3556, 0.3862, 0.4035], ["O", 0.9072, 0.4208, 0.5967], ["N", 0.498, 0.5606, 0.3218], ["Si", 0.3635, 0.5955, 0.3112], ["Si", 0.3669, 0.4619, 0.4553], ["N", 0.0892, 0.1965, 0.5581], ["O", 0.8761, 0.339, 0.8821], ["N", 0.7644, 0.0407, 0.4075], ["O", 0.7996, 0.1134, 0.7185], ["O", 0.8868, 0.9188, 0.5579], ["O", 0.9809, 0.7114, 0.5899], ["O", 0.8586, 0.7177, 0.8046], ["O", 0.8067, 0.4053, 0.2201], ["O", 0.6246, 0.4907, 0.3775], ["O", 0.081, 0.8195, 0.3734], ["O", 0.8022, 0.5453, 0.8819], ["Ta", 0.9494, 0.8158, 0.7467], ["O", 0.3295, 0.5851, 0.4537], ["Si", 0.74, 0.3228, 0.6053], ["O", 0.0537, 0.675, 0.512], ["N", 0.6315, 0.2153, 0.2913], ["O", 0.0733, 0.2468, 0.9173], ["O", 0.4375, 0.2493, 0.5099], ["Si", 0.2228, 0.6695, 0.8423], ["Ta", 0.4649, 0.112, 0.323], ["O", 0.6467, 0.5194, 0.7054], ["Si", 0.4615, 0.408, 0.3571], ["Si", 0.9171, 0.0773, 0.5722], ["N", 0.0958, 0.6363, 0.6537], ["N", 0.6571, 0.4175, 0.6107], ["Ta", 0.0605, 0.543, 0.7191], ["Si", 0.6688, 0.0983, 0.5327], ["O", 0.5865, 0.9639, 0.5675], ["Ta", 0.0739, 0.5784, 0.5697], ["N", 0.3726, 0.3388, 0.671], ["O", 0.9331, 0.9759, 0.7513], ["O", 0.0186, 0.2339, 0.4585], ["O", 0.2331, 0.4447, 0.2924], ["Si", 0.9128, 0.2056, 0.4125], ["Ta", 0.287, 0.2072, 0.5538], ["Si", 0.6274, 0.685, 0.5071], ["O", 0.0069, 0.2636, 0.3623], ["O", 0.3708, 0.4678, 0.7539], ["O", 0.2364, 0.8237, 0.8401], ["Si", 0.3252, 0.3167, 0.7306], ["O", 0.6005, 0.9176, 0.6686], ["O", 0.0861, 0.4925, 0.2279], ["O", 0.1261, 0.5508, 0.8804], ["O", 0.158, 0.2098, 0.7335], ["O", 0.397, 0.2405, 0.7606], ["N", 0.8195, 0.6586, 0.3109], ["O", 0.6724, 0.2457, 0.5507], ["O", 0.4037, 0.0705, 0.6901], ["Si", 0.3268, 0.0018, 0.6386], ["O", 0.1573, 0.9189, 0.6443], ["Si", 0.3102, 0.8293, 0.2907], ["O", 0.3794, 0.7264, 0.2771], ["O", 0.0359, 0.3629, 0.7167], ["O", 0.6031, 0.0712, 0.4783], ["H", 0.9985, 0.4719, 0.2114], ["H", 0.7227, 0.3955, 0.2049], ["H", 0.3894, 0.0131, 0.2262], ["H", 0.1251, 0.5899, 0.2392], ["H", 0.8569, 0.4177, 0.8825], ["H", 0.8311, 0.6061, 0.9104], ["H", 0.3277, 0.38, 0.8682], ["H", 0.7949, 0.2567, 0.895]]}, "definitions": "The barrier for holes is the channel's valence edge less the insulator's, and that for electrons is the insulator's conduction edge less the channel's. By our own rule, the glass's valence edge passes over one filled level for every 20 anions, which in oxides usually puts it 0.2 to 0.7 eV under the highest, and with nitrogen can put it further. Its conduction edge passes over up to as many empty levels that are spread over fewer than ten atoms.", "run_times": ["r²SCAN and HSE06 on the channel in our DFT code, 2 runs (3 to 12 atoms): 22 to 28 s each on 16 vCPUs (AMD EPYC, Intel Xeon).", "melt, quench and vibrations of the glass with PET-MAD, 6 runs (105 atoms): 845 to 952 s each on 4 vCPUs (Intel Xeon).", "r²SCAN relaxation of the glass in our DFT code, 6 runs (105 atoms): 141 to 367 s each on 16 vCPUs (AMD EPYC, Intel Xeon).", "levels of the glass in our DFT code, once with HSE06 and twice with dielectric-dependent PBE0, 6 runs (105 atoms): 187 to 433 s each on 16 vCPUs (AMD EPYC, Intel Xeon).", "melt and quench of the film with PET-MAD, 16 runs (132 atoms): 909 to 2,405 s each on 4 vCPUs (AMD EPYC, Intel Xeon).", "relaxation of the sheet on the film with PET-MAD and D3, 16 runs (168 atoms): 237 to 1,228 s each on 4 vCPUs (AMD EPYC, Intel Xeon).", "r²SCAN+rVV10 relaxation of the stack in our DFT code, 16 runs (168 atoms): 63 to 163 s each on 16 vCPUs (AMD EPYC, Intel Xeon)."]}